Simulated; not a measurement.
{"formula": "RhRuS4", "space_group": "P2_1/c", "property": "electric field gradients and quadrupole couplings", "method": {"name": "r²SCAN", "program": "dft", "known_error": "In our tests on 74 crystals, none a known magnet or with a U, 83 quadrupole couplings lay typically 10% from the measured ones, but small ones can be far off, and in four salts with nearly degenerate d orbitals Fe's Mössbauer splittings were mostly 1.6 to 3 times too large."}, "notes": ["The gradients are for atoms at rest. Vzz is the tensor's principal value of largest size. A coupling is the size of eQVzz/h, for the isotope's tabulated quadrupole moment Q (Stone, IAEA, INDC(NDS)-0833, 2021). A site's number counts its element's sites in the structure's order.", "The gradients are those of the magnetic state, whose order, uneven filling of the orbitals or slight distortion can give a site a gradient or an asymmetry that the structure's symmetry forbids. Where it makes a site's atoms differ, the largest is given. An NQR line leaves out the hyperfine field of that order, which would split it."], "caution": "Some of these results are doubtful; see the notes after them.", "structure": {"cell": {"a": 5.652, "b": 5.678, "c": 5.703, "beta": 89.45}, "sites": [["Rh", "2a", 0, 0, 0], ["Ru", "2d", 0.5, 0, 0.5], ["S", "4e", 0.1148, 0.109, 0.393], ["S", "4e", 0.3913, 0.6159, 0.3844]], "relaxed_in": "r²SCAN", "starting_structure": "a calculated one from the Materials Project"}, "values": {"sites": {"Rh": {"Vzz_1e21_V_per_m2": -3.59, "asymmetry": 0.38}, "Ru": {"Vzz_1e21_V_per_m2": -3.91, "asymmetry": 0.24, "isotope": "101Ru", "quadrupole_coupling_size_MHz": 43.5, "highest_NQR_line_MHz": 12.9}, "S1": {"Vzz_1e21_V_per_m2": 14.6, "asymmetry": 0.17, "Vzz_axis": "towards a neighbouring S", "isotope": "33S", "quadrupole_coupling_size_MHz": 24.5, "highest_NQR_line_MHz": 12.3}, "S2": {"Vzz_1e21_V_per_m2": 13.5, "asymmetry": 0.09, "Vzz_axis": "towards a neighbouring S", "isotope": "33S", "quadrupole_coupling_size_MHz": 22.7, "highest_NQR_line_MHz": 11.4}}}, "ground_state": {"method": "r²SCAN", "program": "dft", "energy_above_hull_meV_per_atom": 53, "magnetic_order": "antiferromagnetic"}, "notes_on_the_results": {"notes": ["By Löwdin's projections, S1's p orbital along the axis of Vzz holds 1.16 electrons, and the two across it 1.54 each on average; S2's p orbital along the axis of Vzz holds 1.19 electrons, and the two across it 1.53 each on average. These counts move charge from anions to cations, so they compare only between sites with like neighbours, and to about 0.03 electron. In our tests such counts followed large changes of a gradient, but not always those of about 10%.", "At Rh and Ru, a coarser mesh of k-points may change the gradient by up to a quarter, or by 0.04 × 10²¹ V/m² where it is small.", "The remaining notes are on the crystal's structure and ground state.", "DFT often gives a metal weak moments that the real one lacks, so this one's may not be real.", "The ground state leaves out spin–orbit coupling, which is strong on Rh, and can change or remove the moments, and with them the order and any gap."]}, "run_times": {"this_property": ["r²SCAN single point with electric field gradients, 2 runs (24 atoms, spin-polarised): 53 s (252 k-points) and 91 s (504 k-points) on 16 vCPUs (AMD EPYC).", "r²SCAN single point (24 atoms, 252 k-points, spin-polarised): 63 s on 16 vCPUs (AMD EPYC).", "Together these used 55 vCPU-minutes."]}}